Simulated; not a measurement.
{"material": "amorphous As₄₁Se₅₉", "nominal_atomic_percent": {"As": 41.0, "Se": 59.0}, "how_its_cells_were_made": "A learned potential (a NEP) cooled 6 melts of about 100 atoms (starting temperature 1200 K) at 0.7 K/ps, under 0.3 GPa, and another, PET-MAD, annealed them. VASP, in r²SCAN+rVV10 without spin, then relaxed each glass's atoms and volume at 0 K. The melts were cooled under a load, which was chosen to bring six trial glasses near their measured densities. So fast a quench leaves more disorder than a real glass has, and the composition may really crystallise or unmix.", "cells": 6, "density": {"method": "The volume that VASP's r²SCAN+rVV10 gave after the learned potential's quench.", "known_error": "It was about 4% under the measured density in 32 chalcogenide glasses and films.", "g_per_cm3": 4.46}, "thermal_conductivity": {"method": "Calculated by the harmonic theory of Allen and Feldman, in r²SCAN+rVV10 without spin, by our plane-wave PAW DFT code. That relaxed each cell's atoms again at its volume, to 0.003 eV/Å, and found its force constants by perturbation theory, at 300 eV and Γ. They were interpolated to 4×4×4 wavevectors, with the long-ranged forces of the Born charges. A mode's diffusivity sums its couplings to the others by the heat flux, and we gave that sum's delta function a Gaussian's standard deviation of 0.37 to 0.4 meV, which is four spacings of the lower half of the modes. The modes have Bose–Einstein statistics, and the structure is frozen at every temperature. Anharmonicity, the long free paths of sound waves, any electrons' heat and a film's interfaces are left out.", "known_error": "It usually reads low, and it failed its check on changes. For about 35 chalcogenide glasses and films at room temperature, it gave a median of about 0.75 of the measured value, and 0.6 to 1.15 for eight in ten. Most bulk selenides read about 0.7, as did Ge₂Sb₂Te₅, the best-measured film, while one laboratory's films and two Te-rich glasses mostly read high. It followed the changes among bulk Ge–Ga–Se glasses, but among like tellurides it did worse than assuming none. Other temperatures are unchecked, and many such glasses soften or crystallise below 600 K.", "numerical_tests": "In tests on about ten chalcogenide cells, another k-point moved the value at 300 K by up to 4%, and the recommended 500 eV by about 1% at most. Leaving out the Born charges' forces lowered it by 2 to 6%. VASP's force constants, with our own sum, gave 7% more in one cell. Twice the atoms moved GeSe₂'s by −1 ± 3%.", "at_300_k_w_per_m_k": 0.158, "its_standard_error_over_the_cells": 0.005, "by_cell_at_300_k_w_per_m_k": {"1": 0.164, "2": 0.155, "3": 0.173, "4": 0.153, "5": 0.165, "6": 0.137}, "thermal_diffusivity_at_300_k_mm2_per_s": 0.115, "by_temperature_w_per_m_k": {"100 K": 0.14, "150 K": 0.15, "200 K": 0.154, "250 K": 0.156, "300 K": 0.158, "400 K": 0.159, "500 K": 0.16, "600 K": 0.16}}, "minimum_thermal_conductivity": {"method": "Cahill and Pohl's formula, for comparison, with the speeds of sound from Voigt's averages of VASP's r²SCAN+rVV10 elastic constants. For those a learned potential proposed how the ions follow a strain.", "known_error": "It reads high. For about 35 chalcogenides, the value at 300 K was a median 1.3 times the measured one, and 1.1 to 2.1 for eight in ten. Such cells' Young's moduli average about 14% under the measured ones, so the speeds are probably a little low.", "longitudinal_and_transverse_speeds_km_per_s": [2.17, 1.15], "at_300_k_w_per_m_k": 0.26, "at_high_temperature_w_per_m_k": 0.27}, "thermodynamics": {"method": "Our harmonic sums over the same r²SCAN+rVV10 modes of our DFT code, at constant volume.", "known_error": "They weren't checked against measurements. They leave out anharmonicity, expansion, the glass transition and the configurational entropy.", "heat_capacity_j_per_g_k": {"100 K": 0.226, "150 K": 0.269, "200 K": 0.289, "250 K": 0.3, "300 K": 0.307, "400 K": 0.313, "500 K": 0.317, "600 K": 0.318}, "vibrational_entropy_at_300_k_j_per_k_and_mole_of_atoms": 41.9, "zero_point_energy_mev_per_atom": 26.1}, "vibrations": {"method": "Our sums over the same harmonic r²SCAN+rVV10 modes and Allen–Feldman diffusivities of our DFT code, with the cells pooled. A participation ratio is 1 where all atoms share a mode's energy equally.", "known_error": "They weren't checked against measurements. In four cells of various glasses, VASP's wavenumbers agreed within about 5 cm⁻¹ (root mean square). So small a cell describes the lowest band poorly, and overstates a localised mode's participation ratio.", "columns": ["per cent of the modes", "their mean diffusivity in mm²/s", "per cent of the conductivity at 300 K", "their mean participation ratio at Γ", "per cent of the infrared intensity at Γ, by the Born charges of every cell"], "by_wavenumber_per_cm": {"0 to 20": [3.1, 0.42, 11.7, 0.42, 0.2], "20 to 40": [9.2, 0.272, 22.9, 0.49, 0.9], "40 to 60": [10.9, 0.202, 20.0, 0.47, 1.7], "60 to 80": [10.5, 0.153, 14.6, 0.46, 2.4], "80 to 100": [9.4, 0.115, 9.7, 0.42, 3.4], "100 to 120": [8.4, 0.08, 6.0, 0.36, 3.4], "120 to 140": [5.5, 0.05, 2.4, 0.26, 2.0], "140 to 160": [3.1, 0.014, 0.4, 0.1, 2.3], "160 to 180": [0.6, 0.012, 0.1, 0.05, 2.8], "180 to 200": [2.4, 0.022, 0.5, 0.1, 14.2], "200 to 220": [6.6, 0.049, 2.7, 0.19, 30.5], "220 to 240": [10.0, 0.046, 3.8, 0.28, 18.3], "240 to 260": [11.2, 0.034, 3.1, 0.25, 9.6], "260 to 280": [8.2, 0.031, 2.0, 0.2, 6.6], "280 to 300": [0.9, 0.013, 0.1, 0.09, 1.2], "300 to 320": [0.1, 0.001, 0.0, 0.02, 0.2]}}, "dielectric_response": {"method": "Perturbation theory in r²SCAN+rVV10 by our DFT code, on one shifted k-point, with the ions' part from the harmonic modes at Γ. One soft mode can dominate that part in a cell, so these are medians over every cell.", "known_error": "These weren't checked against measurements, and defect levels in a quenched cell's gap can inflate them. In 99 chalcogenide cells the electronic constant was a median 6% above that of a method in VASP, and the static one 9%. In cell 3, the program warned that the k-points may be too few for this response.", "electronic_dielectric_constant": 8.51, "static_dielectric_constant": 12.7, "mean_born_charges_e": {"As": 1.69, "Se": -1.18}}, "run_times": ["r²SCAN+rVV10 relaxation, perturbation theory with a field and Allen–Feldman sums in our DFT code, 6 runs (98 to 102 atoms): 930 to 1,173 s each on 16 vCPUs (AMD EPYC)."]}